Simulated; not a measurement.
{"property": "binding of a point defect to a dislocation", "host": "AlAs", "host_structure": "zinc-blende", "dislocation": "30° Shockley partial", "burgers_vector": "1/6⟨112⟩, 2.32 Å long", "line": "⟨110⟩", "glide_plane": "{111}", "core": "Al core", "form": "glide set, with its core atoms paired along the line", "defect": "Sb in place of As", "series": ["Substitutes for As, and its vacancy, at the 30° Shockley partial (Al core) in AlAs, by defect", "Sb in place of As at the dislocations of AlAs, by dislocation"], "definition": "The defect's energy in the perfect crystal less that at its best place found at the core, each over the same cell without it, so that a positive value means attraction. The defect is defined by the atoms added and removed, and may take any shape. The main value has the Fermi level at the middle of each method's own gap, and on each side the charge that HSE06 makes stable there, among those found. The cores' own bands keep their filling.", "cell": "A periodic cell of 576 atoms, 16.1 Å long along the line, has two straight dislocations of opposite sign, joined by a ribbon of intrinsic stacking fault. Each lies 19 Å from the nearest other, and the cell was strained to cancel its mean stress, except along the line. The two cores are chemically unlike, and can carry opposite charges, which shifts each one's electrostatic potential. One dislocation takes the defect.", "method": "Plane-wave PAW DFT in our DFT code, at 0 K, with no vibrations or spin–orbit coupling. Every run has a cutoff of 330 eV (the middle of its fade, and below the program's default for many elements), with our DFT code's larger frozen core for As, and Gaussian smearing of 0.01 eV. r²SCAN relaxed the structures, at its own lattice. The values in HSE06 and a dielectric-dependent r²SCAN hybrid (12.1% exact exchange, which is 1/ε∞ in r²SCAN) are single points on those. Each supercell's energy follows our DFT code's search for lower electronic states, magnetic ones included. The reference is a perfect supercell of 576 atoms with the same length along the line. Forces are under 0.02 eV/Å, at the k-point (¼, ¼, ¼). Charged cells have Kumagai and Oba's correction, with r²SCAN's static permittivity (a mean of 10.3), and the two cells are aligned by the potential at the atoms farthest from the cores. A charge counts only where our own test finds its carriers bound to the defect, and not spread through the cell or along a core. A carrier that only a hybrid's own relaxation would trap is missed.", "search": "At the core the learned potential PET-MAD made 68 relaxations, from unlike sites and from random leaps. At each charge of the main search another learned potential relaxed 48 starts. DFT relaxed 19 structures: the lowest of those and some sites picked for their strain or bonding, and at other charges its own lowest and some with a bond opened. The perfect crystal was searched likewise, with 3 in DFT.", "known_errors": "This kind of calculation missed its small check against measurements. In Si, r²SCAN binds neutral O 44% and neutral B 90% more strongly than measured, and neutral Au 53% more weakly, though measurements average over sites. A weaker check of sites, mostly against images of nitride alloys, passed with 9 of 10: in eight cases in GaN, AlN and diamond (four from one experiment) r²SCAN puts the solute on the observed side of the core, as its size alone would, and in GaN it picks the dislocation that gathers more Al, but not the one that gathers more Mg. Binding energies in other hosts, and the charge levels, are unchecked. In 15 repeats, a cell with 1.8 times the atoms changed r²SCAN's binding by 0.025 eV (3%) on average, and by up to 0.08 eV (20%) for a charged dopant in GaAs. In 5, a longer line changed it by 0.016 eV (1%) on average. In 29 random cases, two searches from different seeds, one twice as wide and neither with exchanges of atoms, gave main values within 0.05 eV in 25. For a vacancy and an interstitial in SiC they differed by 0.6 and 0.7 eV (19 and 66%). In 6 cases the energy at some charge differed by over 0.1 eV, so the other charges and the levels are less sure. On 67 bindings in 14 semiconductors, r²SCAN in VASP differed by 0.024 eV (2%) on average, and at most by 0.18 eV (43%), for Cu in InP. That leaves out five in which VASP ended in another spin state, and those in which it gave no value. In 58 tests of r²SCAN, PBEsol and RPBE on small cells, these settings gave forces within 0.5% of those at 600 eV with the default cores.", "charge": {"at_the_core": 0, "in_the_perfect_crystal": 0}, "binding_energy_eV": {"r²SCAN": 0.26, "HSE06": 0.25, "dielectric-dependent r²SCAN hybrid": 0.27}, "agreement": "All find attraction. They span 0.02 eV, or 8% of their mean size.", "by_charge": {"+3": {"r²SCAN at the core": "4 Al at 2.59–2.67 Å, 1.0 μB, but not stable while the clean core is neutral, so the core itself may hold these carriers", "r²SCAN in the perfect crystal": "not calculated"}, "+2": {"r²SCAN at the core": "4 Al at 2.59–2.68 Å, 0.0 μB, but not stable while the clean core is neutral, so the core itself may hold these carriers", "r²SCAN in the perfect crystal": "leaves holes in a band"}, "+1": {"r²SCAN at the core": "4 Al at 2.59–2.69 Å, 1.0 μB, but not stable while the clean core is neutral, so the core itself may hold these carriers", "r²SCAN in the perfect crystal": "not calculated"}, "0": {"r²SCAN at the core": "4 Al at 2.59–2.69 Å, 0.0 μB", "r²SCAN in the perfect crystal": "4 Al at 2.60–2.61 Å, 0.0 μB", "binding_eV": {"r²SCAN": 0.26, "HSE06": 0.25}}, "−2": {"r²SCAN at the core": "changes the other dislocation's bonds, probably by passing carriers to it", "r²SCAN in the perfect crystal": "leaves electrons in a band"}}, "charge_levels": {"about": "Transitions between the charges that count, in eV above the perfect crystal's valence edge, so with no shallow, hydrogen-like ones. HSE06 has only the charges that r²SCAN makes stable, or nearly so, in or near its gap, at the core or in the crystal. The core's are given only within the window in which the clean core stays neutral, as judged by the clean array's bands and by opening a bond to trap two carriers.", "r²SCAN": {"crystal's_gap": 1.81, "in_the_perfect_crystal": "none found", "window": [0.69, 1.4], "at_the_core": "none found", "binding_eV_with_the_Fermi_level_at_the_window's_ends": [0.28, 0.26]}, "HSE06": {"crystal's_gap": 2.09, "in_the_perfect_crystal": "none found", "window": [0.86, 1.83], "at_the_core": "none found", "binding_eV_with_the_Fermi_level_at_the_window's_ends": [0.27, 0.25]}}, "by_place": {"about": "r²SCAN's binding at each unlike place that it relaxed, with the charge 0 there and in the perfect crystal. It leaves out 1 where the defect didn't hold that charge or the other dislocation changed, which may be lower.", "columns": ["x from the core's middle (Å)", "y", "the clean site's volume (% over the crystal's)", "nearest atoms", "binding (eV)"], "rows": [[-0.4, -3.6, 4.3, "4 Al at 2.59–2.69 Å", 0.26], [-0.4, -3.6, 5.1, "4 Al at 2.59–2.69 Å", 0.25], [2.0, -0.4, 8.7, "4 Al at 2.61–2.66 Å", 0.19], [8.8, -10.4, 0.0, "4 Al at 2.60–2.61 Å", 0.0, "between the dislocations"], [2.2, -0.5, 0.3, "4 Al at 2.59–2.62 Å", -0.03], [-1.0, 6.2, -2.2, "4 Al at 2.58–2.60 Å", -0.13]]}, "structures_in_r²SCAN": {"about": "Of the main states. Atoms are given in Å from the guest, with z along the line, and at the core y normal to {111}. The crystal's nearest neighbours are 2.46 Å apart. A Löwdin charge depends on its basis, and suits only a comparison of the two places.", "clean_core": {"period_ang": 8.03, "in_8.03_ang_of_line": {"rings_of_3_4_5_or_7_atoms": {"5": 3}, "atoms_without_their_four_usual_neighbours": {"Al bonded to 1 Al and 3 As": 2}}, "shortest_and_longest_bonds_ang": {"Al–As": [2.41, 2.56], "Al–Al": [2.59, 2.59]}, "least_and_greatest_bond_angle_deg": [87, 128]}, "at_the_core": {"ang_from_the_core's_middle": 3.7, "side": "away from the extra half-plane (stretched)", "clean_site's_Voronoi_volume_percent_over_the_crystal's": 4.3, "clean_site's_neighbours": {"Al": 4}, "electron's_potential_energy_at_the_clean_site_over_the_far_atoms'_eV": 0.01, "nearest_atoms": "4 Al at 2.59–2.69 Å", "ang_off_its_site": 0.04, "host_atoms_that_moved_over_0.3_bonds": 0, "Lowdin_charge_e": -0.08, "moment_added_to_the_cell_muB": 0.0, "atoms": ["Sb 0.00 0.00 0.00", "Al -1.33 0.82 2.07", "Al -0.04 -2.64 0.13", "Al 2.51 0.76 0.49", "Al -1.37 0.78 -2.18", "As 3.57 -0.13 -1.55", "As -1.46 3.24 1.63", "As -0.02 -0.03 -4.03", "As 1.14 -3.41 -1.86", "As -0.02 -0.03 4.08", "As -3.63 -0.10 1.94", "As -2.39 -3.41 0.04", "As 1.13 -3.41 2.19", "As -3.66 -0.13 -2.11", "As 2.74 3.17 0.92", "Al 0.57 4.22 0.54", "Al 2.33 0.75 -3.52", "As -1.66 3.18 -2.46", "As 3.55 -0.13 2.53"]}, "in_the_perfect_crystal": {"nearest_atoms": "4 Al at 2.60–2.61 Å", "ang_off_its_site": 0.0, "host_atoms_that_moved_over_0.3_bonds": 0, "Lowdin_charge_e": -0.06, "moment_added_to_the_cell_muB": 0.0, "relaxation_volume_from_the_cell's_pressure_ang3": 11.8, "atoms": ["Sb 0.00 0.00 0.00", "Al -1.23 0.87 2.12", "Al -1.23 0.87 -2.12", "Al 2.46 0.87 0.00", "Al 0.00 -2.61 0.00", "As 0.00 0.00 -4.05", "As 0.00 0.00 4.05", "As 3.52 0.00 -2.03", "As 1.17 -3.32 -2.03", "As 3.52 0.00 2.03", "As 2.34 3.32 0.00", "As 1.17 -3.32 2.03", "As -2.35 -3.32 0.00", "As -1.17 3.32 -2.03", "As -3.52 0.00 2.03", "As -1.17 3.32 2.03", "As -3.52 0.00 -2.03"]}}, "run_times": ["r²SCAN relaxation of the host alone in the dipole's cell, with a search for lower electronic states, in our DFT code (576 atoms): 28 s on one H100.", "a search of a defect's sites and shapes, with the learned potential PET-MAD, 2 runs (576 atoms): 188 to 242 s each on 16 vCPUs (AMD EPYC, Intel Xeon).", "r²SCAN relaxation of the defect in the dipole's cell, with a search for lower electronic states, in our DFT code, 19 runs (576 atoms): 28 to 138 s each on one H100.", "relaxations with a learned potential, and not DFT, 8 runs (576 atoms): 5 to 12 s each on one shared H100.", "r²SCAN relaxation of the host after the guest has left, in the dipole's cell, with a search for lower electronic states, in our DFT code, 2 runs (576 atoms): 39 to 40 s each on one H100.", "HSE06 single point of the defect in the dipole's cell, with a search for lower electronic states, in our DFT code, 4 runs (576 atoms): 48 to 51 s each on one H100.", "HSE06 single point of the host alone in the dipole's cell, with a search for lower electronic states, in our DFT code (576 atoms): 48 s on one H100.", "r²SCAN relaxation of carriers that the clean core traps, in the dipole's cell, with a search for lower electronic states, in our DFT code, 2 runs (576 atoms): 27 to 141 s each on one H100.", "HSE06 single point of carriers that the clean core traps, in the dipole's cell, with a search for lower electronic states, in our DFT code (576 atoms): 49 s on one H100.", "dielectric-dependent r²SCAN hybrid single point of the defect in the dipole's cell, with a search for lower electronic states, in our DFT code (576 atoms): 68 s on one H100.", "dielectric-dependent r²SCAN hybrid single point of the host alone in the dipole's cell, with a search for lower electronic states, in our DFT code (576 atoms): 67 s on one H100.", "r²SCAN relaxation of the host alone in the perfect supercell, with a search for lower electronic states, in our DFT code (576 atoms): 24 s on one H100.", "r²SCAN relaxation of the defect in the perfect supercell, with a search for lower electronic states, in our DFT code, 3 runs (576 atoms): 27 to 36 s each on one H100.", "HSE06 single point of the defect in the perfect supercell, with a search for lower electronic states, in our DFT code (576 atoms): 49 s on one H100.", "HSE06 single point of the host alone in the perfect supercell, with a search for lower electronic states, in our DFT code (576 atoms): 50 s on one H100.", "dielectric-dependent r²SCAN hybrid single point of the defect in the perfect supercell, with a search for lower electronic states, in our DFT code (576 atoms): 71 s on one H100.", "dielectric-dependent r²SCAN hybrid single point of the host alone in the perfect supercell, with a search for lower electronic states, in our DFT code (576 atoms): 72 s on one H100."]}